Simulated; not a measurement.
{"formula": "Sc8Zr", "space_group": "Fmm2", "property": "a calculation that gave no result", "of": {"calculation": "the spins' linear response", "settings": {"transition": "Curie", "functional": "r2SCAN"}}, "method": {"name": "the spins' linear response, for the crystal as relaxed in r²SCAN", "program": "dft"}, "notes": ["The remaining notes are on the crystal's structure and ground state.", "r²SCAN can give a metal moments that are too large, or that the real one lacks, and can choose the wrong order."], "caution": "The crystal's structure or ground state is in some doubt; see the notes after the results.", "structure": {"cell": {"a": 4.766, "b": 14.299, "c": 13.095}, "sites": [["Sc", "4a", 0, 0, 0], ["Sc", "4a", 0, 0, 0.3298], ["Sc", "8c", 0, 0.1632, 0.1623], ["Sc", "8c", 0, 0.1649, 0.8303], ["Sc", "8c", 0, 0.166, 0.5014], ["Zr", "4a", 0, 0, 0.663]], "relaxed_in": "r²SCAN", "starting_structure": "a calculated one from the Alexandria database"}, "ground_state": {"method": "r²SCAN", "program": "dft", "energy_above_hull_meV_per_atom": 69, "magnetic_order": "ferromagnetic"}, "notes_on_the_results": {"notes": ["The calculation in r²SCAN gave no ordering temperature. The response couldn't be completed, as happens where a moment dies on the finer mesh or the state is unstable, so there are no values.", "The remaining notes are on the crystal's structure and ground state.", "The crystal's structure is within 0.1 Å of space group Fmmm.", "The crystal's relaxation began in space group I4/mmm with 9 atoms in the primitive cell, and didn't keep that symmetry.", "Another structure of this formula, one from our own calculations in space group Cm, lies 62 meV per atom below the crystal."]}, "run_times": {"this_calculation": ["r²SCAN single point (9 atoms, 81 k-points, spin-polarised, light settings): 29 s on 4 vCPUs (AMD EPYC).", "r²SCAN single point with exchange couplings, stopped by an error (9 atoms, 375 k-points, spin-polarised): 4.0 min on 16 vCPUs (AMD EPYC).", "Together these used 66 vCPU-minutes."]}}